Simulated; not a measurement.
{"formula": "AgZr4S8", "space_group": "F-43m", "property": "Bader charges", "method": {"name": "r²SCAN, with Bader's analysis of the density", "program": "our DFT code", "known_error": "In our tests on over 100 crystals, our DFT code's and VASP's mean charges of an element differed by 0.01 e in the median, and by about 0.3 e at most, in perchlorates, where our DFT code's match a calculation with all the electrons."}, "notes": ["A Bader charge is not an oxidation state: in a salt it's usually smaller, and in an alloy it also counts how the atoms share the space.", "Our own script averages the atoms' charges, and gives any maximum of the density on a bond between two like atoms of a non-metal or metalloid to those atoms.", "Electrons between the atoms, as in an electride, count as an atom's unless the density has a maximum there."], "structure": {"cell": {"a": 10.634}, "sites": [["Ag", "4a", 0, 0, 0], ["Zr", "16e", 0.3779, 0.3779, 0.3779], ["S", "16e", 0.1341, 0.1341, 0.1341], ["S", "16e", 0.619, 0.619, 0.619]], "relaxed_in": "r²SCAN", "starting_structure": "a calculated one from the Alexandria database"}, "values": {"mean_charges_e": {"Ag": 0.51, "Zr": 2.15, "S": -1.14}, "mean_basin_volumes_Å3": {"Ag": 21.6, "Zr": 12.7, "S": 28.5}}, "ground_state": {"method": "r²SCAN", "program": "our DFT code", "energy_above_hull_meV_per_atom": 19, "magnetic_order": "none"}, "notes_on_the_results": {"notes": ["The remaining notes are on the crystal's structure and ground state.", "The ground state's Fermi level lies about 0.7 eV above a gap of about 0.8 eV, with 1 electron between them for every 13 atoms."]}, "run_times": {"this_property": ["Our DFT code, r²SCAN single point with Bader charges (13 atoms, 7×7×7 k-mesh): 12 s on 4 vCPUs (AMD EPYC)."]}}